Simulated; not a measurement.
{"formula": "GdAt3", "space_group": "R-3", "property": "band gap", "method": {"name": "HSE06, without phonons or spin–orbit coupling, but for the values that name the coupling", "program": "dft", "known_error": "We have no test against measurement on compounds of At, and in our tests on ten ionic halides to which it gave 4 to 6 eV, HSE06 was 1.1 to 2.6 eV narrower than the measured band gap."}, "notes": ["That is with the moments along c, and is only an estimate, since a magnet's band edges may be other states in the two methods.", "Coordinates of k are in the reciprocal axes of the conventional cell.", "The remaining notes are on the crystal's structure and ground state.", "Nearly all the compounds of At from which the hull is built are copies of like elements' compounds, so a missing competing phase is likelier than usual.", "Spin–orbit coupling, left out unless a result names it, is strong in At. In our r²SCAN tests it raised four astatides' formation energies by 0.2 eV per At atom, lowered KAtF₄'s by as much, and narrowed the astatides' gaps by up to 0.9 eV.", "r²SCAN+rVV10 can choose the wrong magnetic order, or give one to a crystal that really has none."], "values": {"band_gap_eV": 3.12, "gap_type": "indirect", "valence_top_at": "Γ", "conduction_bottom_at": "zone-boundary point k = (0.5, 0, 0.5)", "least_direct_gap_eV": 3.43, "least_direct_gap_at": "zone-boundary point k = (0.5, 0, 0.5)", "band_gap_with_spin_orbit_eV": 2.18}, "structure": {"cell": {"a": 7.692, "c": 21.4}, "sites": [["Gd", "6c", 0, 0, 0.1663], ["At", "18f", 0.0009, 0.3373, 0.4141]], "relaxed_in": "r²SCAN+rVV10", "starting_structure": "a guess, made by putting other elements into another crystal's structure, with its cell estimated from like compounds, by learned potentials and a fit to DFT's volumes"}, "ground_state": {"method": "r²SCAN+rVV10", "program": "dft", "energy_above_hull_meV_per_atom": 0, "band_gap_eV": 2.14, "band_gap_with_spin_orbit_eV": 1.2, "magnetic_order": "antiferromagnetic"}, "notes_on_the_results": {"notes": ["The gap with spin–orbit coupling is HSE06's, less the 0.94 eV that the coupling takes from the gap in r²SCAN+rVV10 on this structure."]}, "run_times": {"this_property": ["HSE06 single point with band energies (8 atoms, 25 k-points, bands at 3 k-points, spin-polarised): 3.5 min on 16 vCPUs (Intel Xeon)."]}}